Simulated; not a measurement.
{"series": "Ions by the loss of Br from SiH₃₋ₙBrₙ, in the gas", "what_changes": "the number of H ligands that Br replaces, n", "about": "These values are gathered from the members' own records, and the series may have further members that aren't given here. A pair of members is compared in the methods that have both. The methods disagree on it if two put it in opposite orders, each by more than any stated margin, and it's otherwise too close to tell if one is within that margin. Signs are counted likewise. A percentage is null where the mean size is within the margin. Agreement between methods doesn't show that they're right.", "quantities": [{"quantity": "the threshold at 0 K of dissociative attachment, with the electron on what is lost, in eV", "methods_and_checks": ["A threshold is the least energy that an electron has to bring for the parts at rest, with no barrier or resonance calculated, and a negative one means that the step gives out energy. Single points in PySCF, in a triple-zeta basis with diffuse functions (quadruple zeta for CCSD(T)), on ωB97X-D3(BJ) structures, with a shared spin–orbit shift and, unless the value is vertical, zero-point energy. A member may never have been made. Each ion has the lowest form that any start reached. Other isomers weren't searched for, and may lie lower. Thresholds of attachment aren't checked against measurements."], "members": [{"member": "e⁻ + SiH2Br → SiH2 + Br⁻", "ωB97M-V": -0.39, "PBE0-D3(BJ)": -0.03, "r²SCAN-D4": 0.07, "B2GP-PLYP-D3(BJ)": -0.18, "CCSD(T)": -0.33}, {"member": "e⁻ + SiHBr2 → SiHBr + Br⁻", "ωB97M-V": -0.76, "PBE0-D3(BJ)": -0.42, "r²SCAN-D4": -0.33, "B2GP-PLYP-D3(BJ)": -0.55, "CCSD(T)": -0.7}, {"member": "e⁻ + SiBr3 → SiBr2 + Br⁻", "ωB97M-V": -1.24, "PBE0-D3(BJ)": -0.9, "r²SCAN-D4": -0.84, "B2GP-PLYP-D3(BJ)": -1.03, "CCSD(T)": -1.16}], "agreement": {"margin": 0.05, "all methods": {"on_each_member's_sign": {"agree": 2, "disagree": 1}, "on_each_pair's_order": {"agree": 3, "disagree": 0}}, "PBE0-D3(BJ) against ωB97M-V": {"on_each_member's_sign": {"agree": 2, "disagree": 0, "too_close_to_tell": 1}, "on_each_pair's_order": {"agree": 3, "disagree": 0}, "mean_difference": 0.347, "mean_absolute_difference_as_percent_of_the_mean_size": 43.5, "mean_absolute_difference_in_changes_between_members_as_percent_of_their_mean_size": 2.4}, "r²SCAN-D4 against ωB97M-V": {"on_each_member's_sign": {"agree": 2, "disagree": 1}, "on_each_pair's_order": {"agree": 3, "disagree": 0}, "mean_difference": 0.43, "mean_absolute_difference_as_percent_of_the_mean_size": 54.0, "mean_absolute_difference_in_changes_between_members_as_percent_of_their_mean_size": 7.1}, "B2GP-PLYP-D3(BJ) against ωB97M-V": {"on_each_member's_sign": {"agree": 3, "disagree": 0}, "on_each_pair's_order": {"agree": 3, "disagree": 0}, "mean_difference": 0.21, "mean_absolute_difference_as_percent_of_the_mean_size": 26.4, "mean_absolute_difference_in_changes_between_members_as_percent_of_their_mean_size": 0.0}, "CCSD(T) against ωB97M-V": {"on_each_member's_sign": {"agree": 3, "disagree": 0}, "on_each_pair's_order": {"agree": 3, "disagree": 0}, "mean_difference": 0.0667, "mean_absolute_difference_as_percent_of_the_mean_size": 8.4, "mean_absolute_difference_in_changes_between_members_as_percent_of_their_mean_size": 2.4}}}, {"quantity": "the threshold at 0 K of dissociative ionisation, in eV", "methods_and_checks": ["A threshold is the least energy that an electron has to bring for the parts at rest, with no barrier or resonance calculated, and a negative one means that the step gives out energy. Single points in PySCF, in a triple-zeta basis with diffuse functions (quadruple zeta for CCSD(T)), on ωB97X-D3(BJ) structures, with a shared spin–orbit shift and, unless the value is vertical, zero-point energy. A member may never have been made. Each ion has the lowest form that any start reached. Other isomers weren't searched for, and may lie lower. The check that follows covers only the members that are marked as within it. On 16 measured thresholds of dissociative ionisation (of halomethanes, three hydrides and three carbonyls), ωB97M-V is off by a mean of 0.25 eV (2.1%), which passes the limit of 3% that was set beforehand, as do its trends."], "members": [{"member": "e⁻ + SiH2Br → SiH2⁺ + Br + 2 e⁻", "ωB97M-V": 11.89, "PBE0-D3(BJ)": 12.16, "r²SCAN-D4": 12.27, "B2GP-PLYP-D3(BJ)": 11.95, "CCSD(T)": 12.03}, {"member": "e⁻ + SiHBr2 → SiHBr⁺ + Br + 2 e⁻", "ωB97M-V": 11.48, "PBE0-D3(BJ)": 11.71, "r²SCAN-D4": 11.76, "B2GP-PLYP-D3(BJ)": 11.56, "CCSD(T)": 11.59}, {"member": "e⁻ + SiBr3 → SiBr2⁺ + Br + 2 e⁻", "ωB97M-V": 11.27, "PBE0-D3(BJ)": 11.47, "r²SCAN-D4": 11.48, "B2GP-PLYP-D3(BJ)": 11.35, "CCSD(T)": 11.37}], "agreement": {"margin": 0.05, "all methods": {"on_each_member's_sign": {"agree": 3, "disagree": 0}, "on_each_pair's_order": {"agree": 3, "disagree": 0}}, "PBE0-D3(BJ) against ωB97M-V": {"on_each_member's_sign": {"agree": 3, "disagree": 0}, "on_each_pair's_order": {"agree": 3, "disagree": 0}, "mean_difference": 0.233, "mean_absolute_difference_as_percent_of_the_mean_size": 2.0, "mean_absolute_difference_in_changes_between_members_as_percent_of_their_mean_size": 11.3}, "r²SCAN-D4 against ωB97M-V": {"on_each_member's_sign": {"agree": 3, "disagree": 0}, "on_each_pair's_order": {"agree": 3, "disagree": 0}, "mean_difference": 0.29, "mean_absolute_difference_as_percent_of_the_mean_size": 2.5, "mean_absolute_difference_in_changes_between_members_as_percent_of_their_mean_size": 27.4}, "B2GP-PLYP-D3(BJ) against ωB97M-V": {"on_each_member's_sign": {"agree": 3, "disagree": 0}, "on_each_pair's_order": {"agree": 3, "disagree": 0}, "mean_difference": 0.0733, "mean_absolute_difference_as_percent_of_the_mean_size": 0.6, "mean_absolute_difference_in_changes_between_members_as_percent_of_their_mean_size": 3.2}, "CCSD(T) against ωB97M-V": {"on_each_member's_sign": {"agree": 3, "disagree": 0}, "on_each_pair's_order": {"agree": 3, "disagree": 0}, "mean_difference": 0.117, "mean_absolute_difference_as_percent_of_the_mean_size": 1.0, "mean_absolute_difference_in_changes_between_members_as_percent_of_their_mean_size": 6.5}}}, {"quantity": "the threshold at 0 K of dissociative attachment, with the electron on what remains, in eV", "methods_and_checks": ["A threshold is the least energy that an electron has to bring for the parts at rest, with no barrier or resonance calculated, and a negative one means that the step gives out energy. Single points in PySCF, in a triple-zeta basis with diffuse functions (quadruple zeta for CCSD(T)), on ωB97X-D3(BJ) structures, with a shared spin–orbit shift and, unless the value is vertical, zero-point energy. A member may never have been made. Each ion has the lowest form that any start reached. Other isomers weren't searched for, and may lie lower. Thresholds of attachment aren't checked against measurements."], "members": [{"member": "e⁻ + SiH2Br → SiH2⁻ + Br", "ωB97M-V": 1.86, "PBE0-D3(BJ)": 1.99, "r²SCAN-D4": 2.02, "B2GP-PLYP-D3(BJ)": 2.02, "CCSD(T)": 1.86}, {"member": "e⁻ + SiHBr2 → SiHBr⁻ + Br", "ωB97M-V": 1.27, "PBE0-D3(BJ)": 1.43, "r²SCAN-D4": 1.5, "B2GP-PLYP-D3(BJ)": 1.42, "CCSD(T)": 1.27}, {"member": "e⁻ + SiBr3 → SiBr2⁻ + Br", "ωB97M-V": 0.65, "PBE0-D3(BJ)": 0.81, "r²SCAN-D4": 0.9, "B2GP-PLYP-D3(BJ)": 0.78, "CCSD(T)": 0.65}], "agreement": {"margin": 0.05, "all methods": {"on_each_member's_sign": {"agree": 3, "disagree": 0}, "on_each_pair's_order": {"agree": 3, "disagree": 0}}, "PBE0-D3(BJ) against ωB97M-V": {"on_each_member's_sign": {"agree": 3, "disagree": 0}, "on_each_pair's_order": {"agree": 3, "disagree": 0}, "mean_difference": 0.15, "mean_absolute_difference_as_percent_of_the_mean_size": 11.9, "mean_absolute_difference_in_changes_between_members_as_percent_of_their_mean_size": 2.5}, "r²SCAN-D4 against ωB97M-V": {"on_each_member's_sign": {"agree": 3, "disagree": 0}, "on_each_pair's_order": {"agree": 3, "disagree": 0}, "mean_difference": 0.213, "mean_absolute_difference_as_percent_of_the_mean_size": 16.9, "mean_absolute_difference_in_changes_between_members_as_percent_of_their_mean_size": 7.4}, "B2GP-PLYP-D3(BJ) against ωB97M-V": {"on_each_member's_sign": {"agree": 3, "disagree": 0}, "on_each_pair's_order": {"agree": 3, "disagree": 0}, "mean_difference": 0.147, "mean_absolute_difference_as_percent_of_the_mean_size": 11.6, "mean_absolute_difference_in_changes_between_members_as_percent_of_their_mean_size": 2.5}, "CCSD(T) against ωB97M-V": {"on_each_member's_sign": {"agree": 3, "disagree": 0}, "on_each_pair's_order": {"agree": 3, "disagree": 0}, "mean_difference": 0.0, "mean_absolute_difference_as_percent_of_the_mean_size": 0.0, "mean_absolute_difference_in_changes_between_members_as_percent_of_their_mean_size": 0.0}}}]}